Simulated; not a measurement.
{"material": "amorphous Si₅₆H₄₄ at 2.072 g/cm³", "family": "covalent amorphous films", "design": {"base": "Si", "second": "H", "second_percent": 44, "third": null, "third_percent": 0, "fourth": null, "fourth_percent": 0, "packing": 100}, "nominal_atomic_percent": {"H": 44.0, "Si": 56.0}, "method": "One cell of this glass, which learned potentials quenched from the melt and DFT then relaxed. One cell's values scatter about the glass's. Springs hindered gas molecules from forming while it was hot, and where there is Si they also hinder any O from bonding to C or H. The density is an input. So fast a quench leaves far more dangling bonds than a real film has, and the composition may really crystallise or unmix. VASP then calculated the cells in r²SCAN+rVV10 at one k-point, without spin. A cell counts as relaxed if no force is over 0.15 eV/Å. A learned potential proposes how the ions follow a strain or a field, and directions in which it slides are pinned. That can leave one cell's modulus a fifth too high. The moduli are Voigt's averages, an upper bound. Neighbours are counted within 0.4 Å of the sum of their covalent radii but not across four-membered rings, and their means are over the atoms other than hydrogen. The mean bond length averages each kind of bond's median, and leaves out bonds to hydrogen. The formation energy is from the elements' crystals and molecules, whose runs had their own cutoff and k-meshes, with no correction. The electrons' responses are plain r²SCAN's. The spectrum is of independent electrons on a finer mesh, with the empty bands raised by HSE06's shift. The index is at 633 nm, from ε∞ in a finite field, with that spectrum's dispersion. A defect's absorption can pull a cell's index below √ε∞.", "check_against_measurements": {"summary": "Against measurements on deposited films, at their measured densities, this method's mean error, and its root-mean-square error in a change, were: Young's modulus 15% high and 31% (9 cases, and 4 with no value); index 31% high and 76% (10 cases, and 7 with no value); dielectric constant κ 4% low and 23% (13 cases, and 1 with no value). Over amorphous materials of all sorts, they were 1% high and 2% for 50 bond lengths, and 1% high and 13% for 53 coordination numbers. The index did no better than predicting no change. No formation energy or thermal conductivity was compared.", "properties": {"Young's modulus": {"bar": "missed, with an error in a change of 31%, against a bar of 22% and 143% for predicting no change", "least_change_taken_as_resolved": "37%"}, "dielectric constant κ": {"bar": "missed, with an error in a change of 23%, against a bar of 15% and 40% for predicting no change", "least_change_taken_as_resolved": "27%"}, "mean bond length": {"bar": "missed, with an error in a change of 2.7% among films, against a bar of 2% and 22% for predicting no change", "least_change_taken_as_resolved": "4%"}, "mean coordination number": {"bar": "missed, with an error in a change of 13% (15% among films), against a bar of 10% and 69% for predicting no change", "least_change_taken_as_resolved": "17%"}}, "failed": {"refractive index": "an error in a change of 76%, against a bar of 3.5% and 18% for predicting no change"}}, "atoms_in_the_cell": {"H": 64, "Si": 81}, "density_g_per_cm3": 2.072, "youngs_modulus_gpa": 79.515, "mean_coordination": 4.012, "mean_bond_length_angstrom": 2.311, "formation_energy_ev_per_atom": 0.196, "pressure_gpa": 6.07, "static_dielectric_constant": 10.997, "refractive_index": 3.344, "bulk_modulus_gpa": 61.481, "shear_modulus_gpa": 30.953, "electronic_dielectric_constant": 9.001, "hse06_gap_between_levels_at_gamma_ev": 0.934, "failures": [], "structure_from_the_learned_potential": {"cubic_cell_side_angstrom": 12.331, "positions_angstrom": {"H": [[0.161, 3.673, 8.227], [7.119, 10.365, 2.562], [5.549, 8.276, 3.797], [8.435, 9.195, 6.712], [8.828, 11.645, 2.26], [10.562, 2.622, 10.97], [6.239, 5.567, 11.768], [10.909, 10.608, 8.356], [11.601, 9.942, 10.445], [4.326, 6.701, 5.074], [9.601, 8.164, 8.163], [7.232, 8.774, 1.2], [8.722, 3.819, 7.936], [10.458, 4.364, 9.556], [1.069, 3.813, 2.298], [8.881, 8.292, 1.994], [5.648, 7.631, 7.141], [10.001, 10.267, 11.257], [10.663, 10.376, 5.992], [7.989, 5.723, 9.821], [10.032, 10.013, 0.934], [3.425, 6.115, 11.728], [12.249, 2.675, 10.303], [8.362, 9.179, 9.983], [3.331, 8.971, 0.973], [2.687, 9.333, 9.72], [5.037, 5.786, 9.936], [2.174, 5.666, 1.11], [3.185, 7.201, 9.63], [9.134, 1.82, 9.4], [7.781, 7.562, 11.295], [5.172, 9.948, 1.501], [9.984, 5.579, 6.222], [4.517, 5.724, 1.195], [11.413, 1.31, 9.178], [9.47, 7.697, 6.055], [7.029, 6.644, 1.389], [8.059, 4.979, 5.488], [11.054, 12.212, 10.826], [6.593, 10.04, 9.281], [8.609, 6.115, 7.55], [11.11, 1.353, 3.068], [7.186, 7.268, 5.555], [0.031, 4.395, 11.883], [7.281, 7.732, 8.682], [1.468, 8.222, 1.821], [10.951, 11.554, 2.607], [5.703, 6.47, 3.098], [0.296, 10.304, 7.2], [9.525, 11.005, 4.17], [10.341, 6.82, 2.745], [11.544, 2.371, 0.626], [7.436, 1.884, 7.623], [1.42, 2.712, 12.098], [11.734, 8.038, 6.062], [10.169, 12.178, 0.408], [3.706, 7.4, 2.235], [10.626, 8.536, 4.013], [6.405, 8.453, 10.036], [11.185, 8.027, 1.504], [8.346, 8.861, 4.247], [12.207, 9.098, 0.083], [2.097, 8.55, 5.737], [1.887, 7.728, 11.999]], "Si": [[2.175, 6.141, 7.569], [9.977, 2.313, 3.178], [11.092, 4.601, 6.379], [8.507, 7.566, 4.952], [3.243, 2.561, 6.846], [11.85, 5.568, 0.318], [3.359, 4.806, 1.337], [1.061, 5.763, 9.611], [1.413, 11.904, 9.216], [1.451, 1.23, 7.653], [2.688, 8.359, 7.081], [8.73, 1.613, 4.984], [4.131, 1.138, 11.767], [5.149, 9.44, 4.622], [10.786, 4.301, 3.9], [5.369, 8.609, 11.055], [1.414, 9.7, 8.487], [6.551, 2.374, 5.122], [3.431, 12.212, 1.277], [0.486, 1.697, 0.298], [9.626, 11.344, 8.456], [8.73, 2.261, 1.274], [0.981, 5.216, 5.803], [7.386, 2.826, 10.568], [0.659, 7.213, 11.347], [2.616, 4.069, 10.007], [5.972, 4.103, 11.821], [3.486, 0.02, 4.825], [0.138, 4.973, 2.481], [11.984, 11.034, 5.985], [2.213, 3.425, 4.993], [8.809, 0.019, 0.968], [2.797, 10.194, 0.342], [0.823, 10.122, 4.275], [4.895, 0.281, 2.983], [10.124, 1.233, 8.478], [0.152, 12.174, 11.197], [7.279, 11.46, 11.829], [10.339, 7.442, 9.221], [3.738, 4.469, 8.052], [12.134, 8.717, 9.817], [8.406, 11.674, 4.877], [5.458, 2.492, 3.103], [9.553, 5.369, 0.002], [5.105, 5.748, 4.237], [1.413, 0.732, 2.143], [0.513, 10.404, 0.355], [7.939, 5.517, 1.717], [3.078, 10.15, 3.846], [7.43, 3.189, 8.333], [1.043, 6.538, 3.91], [6.248, 9.64, 0.548], [4.168, 6.744, 10.638], [4.939, 8.908, 6.87], [9.25, 7.397, 11.325], [8.818, 10.512, 10.429], [9.327, 6.01, 3.454], [6.212, 0.838, 10.694], [3.72, 10.117, 10.576], [5.338, 0.287, 8.502], [3.538, 12.291, 9.871], [6.507, 11.1, 3.692], [8.133, 10.634, 6.891], [6.83, 3.494, 1.57], [12.233, 0.986, 5.939], [5.959, 4.836, 7.721], [3.781, 4.042, 3.455], [2.518, 8.041, 2.86], [10.385, 2.318, 6.472], [11.946, 8.2, 4.591], [7.523, 6.291, 8.533], [0.049, 11.221, 2.426], [9.381, 3.195, 11.629], [0.893, 2.811, 9.202], [1.562, 1.342, 4.343], [3.771, 3.414, 11.862], [6.122, 10.557, 7.986], [9.909, 8.546, 0.967], [4.969, 1.151, 6.363], [11.249, 5.337, 8.749], [6.612, 4.628, 5.556]]}}, "structure_relaxed_by_dft": {"cubic_cell_side_angstrom": 12.331, "positions_angstrom": {"H": [[0.733, 3.829, 7.867], [7.109, 10.216, 2.645], [5.533, 8.258, 3.942], [8.343, 9.149, 6.752], [8.712, 11.678, 2.313], [10.619, 2.615, 10.946], [6.243, 5.591, 11.736], [10.854, 10.553, 8.4], [11.62, 9.987, 10.454], [4.324, 6.621, 5.141], [9.594, 8.174, 8.188], [7.24, 8.77, 1.138], [8.756, 3.753, 7.85], [10.369, 4.452, 9.666], [1.122, 3.881, 2.29], [8.805, 8.21, 2.025], [5.68, 7.606, 7.26], [9.991, 10.255, 11.262], [10.595, 10.461, 6.024], [8.02, 5.632, 9.853], [9.864, 10.016, 0.98], [3.505, 6.098, 11.732], [12.09, 2.901, 9.892], [8.321, 9.15, 9.995], [3.316, 9.004, 0.917], [2.661, 9.289, 9.768], [5.091, 5.908, 9.856], [2.213, 5.707, 1.11], [3.132, 7.224, 9.631], [9.194, 1.796, 9.393], [7.714, 7.529, 11.274], [5.145, 9.929, 1.493], [9.951, 5.529, 6.224], [4.594, 5.734, 1.223], [11.453, 1.154, 9.134], [9.478, 7.71, 6.104], [7.053, 6.644, 1.386], [8.067, 4.881, 5.481], [10.948, 12.2, 10.834], [6.658, 10.169, 9.357], [8.625, 6.058, 7.573], [11.112, 1.344, 3.021], [7.194, 7.181, 5.612], [0.04, 4.412, 11.863], [7.273, 7.662, 8.739], [1.44, 8.276, 1.785], [10.993, 11.605, 2.718], [5.743, 6.483, 3.152], [0.26, 10.368, 7.27], [9.5, 10.893, 4.152], [10.337, 6.803, 2.776], [11.501, 2.362, 0.68], [7.402, 1.809, 7.609], [1.327, 2.753, 11.969], [11.692, 8.004, 6.078], [10.17, 12.093, 0.488], [3.738, 7.477, 2.222], [10.631, 8.577, 3.973], [6.349, 8.49, 9.962], [11.126, 8.057, 1.491], [8.323, 8.781, 4.26], [12.114, 9.168, 0.126], [2.124, 8.58, 5.816], [1.939, 7.722, 12.016]], "Si": [[2.196, 6.109, 7.574], [9.997, 2.323, 3.128], [11.114, 4.625, 6.458], [8.512, 7.508, 5.008], [3.269, 2.536, 6.816], [11.869, 5.589, 0.305], [3.4, 4.845, 1.353], [1.046, 5.751, 9.614], [1.356, 11.919, 9.217], [1.456, 1.189, 7.589], [2.709, 8.335, 7.16], [8.776, 1.592, 4.956], [4.133, 1.175, 11.739], [5.141, 9.424, 4.768], [10.84, 4.268, 3.925], [5.331, 8.651, 11.003], [1.461, 9.674, 8.599], [6.57, 2.297, 5.09], [3.44, 12.231, 1.219], [0.44, 1.735, 0.243], [9.583, 11.32, 8.47], [8.757, 2.242, 1.227], [0.983, 5.248, 5.791], [7.432, 2.833, 10.54], [0.707, 7.21, 11.358], [2.61, 4.062, 10.035], [5.999, 4.119, 11.773], [3.493, 0.083, 4.573], [0.138, 4.997, 2.472], [11.941, 11.075, 6.067], [2.22, 3.461, 4.995], [8.789, 12.326, 0.988], [2.742, 10.22, 0.304], [0.786, 10.129, 4.392], [5.009, 0.284, 2.832], [10.156, 1.197, 8.443], [0.055, 12.186, 11.191], [7.262, 11.454, 11.833], [10.345, 7.452, 9.245], [3.761, 4.423, 8.078], [12.128, 8.721, 9.888], [8.425, 11.639, 4.86], [5.518, 2.499, 3.05], [9.571, 5.37, 0.011], [5.129, 5.72, 4.262], [1.429, 0.789, 2.076], [0.454, 10.448, 0.398], [7.977, 5.531, 1.745], [3.043, 10.09, 4.061], [7.472, 3.133, 8.294], [1.054, 6.582, 3.888], [6.217, 9.632, 0.523], [4.153, 6.767, 10.606], [4.964, 8.884, 7.011], [9.191, 7.379, 11.331], [8.795, 10.48, 10.439], [9.353, 5.964, 3.501], [6.224, 0.856, 10.68], [3.691, 10.198, 10.549], [5.31, 0.317, 8.468], [3.49, 0.042, 9.835], [6.496, 11.043, 3.715], [8.113, 10.609, 6.885], [6.874, 3.511, 1.521], [12.228, 1.014, 5.877], [5.984, 4.777, 7.735], [3.808, 4.016, 3.45], [2.519, 8.101, 2.802], [10.414, 2.351, 6.456], [11.916, 8.196, 4.608], [7.548, 6.224, 8.57], [0.088, 11.259, 2.5], [9.433, 3.2, 11.599], [0.95, 2.889, 9.016], [1.541, 1.417, 4.265], [3.79, 3.446, 11.876], [6.135, 10.587, 8.045], [9.812, 8.538, 0.991], [4.942, 1.073, 6.275], [11.214, 5.34, 8.81], [6.615, 4.549, 5.558]]}}, "run_times": ["melt and quenches on learned NEPs in LAMMPS, and an anneal on PET-MAD-S 1.6, 6 runs (145 to 146 atoms): 4,647 to 8,149 s each on 4 vCPUs (AMD EPYC, Intel Xeon).", "r²SCAN+rVV10 relaxation in VASP, 6 runs (145 to 146 atoms): 324 to 763 s each on 16 vCPUs (AMD EPYC).", "r²SCAN response to a field in VASP, 4 runs (145 to 146 atoms): 741 to 1,362 s each on 16 vCPUs (AMD EPYC, Intel Xeon).", "r²SCAN+rVV10 force constants in VASP, 4 runs (145 to 146 atoms): 307 to 557 s each on 16 vCPUs (AMD EPYC, Intel Xeon).", "r²SCAN+rVV10 elastic constants in VASP, 6 runs (145 to 146 atoms): 432 to 845 s each on 16 vCPUs (AMD EPYC, Intel Xeon).", "HSE06 levels in VASP, 4 runs (145 to 146 atoms): 42 to 91 s each on 16 vCPUs (AMD EPYC, Intel Xeon).", "r²SCAN optical spectrum in VASP, 4 runs (145 to 146 atoms): 216 to 290 s each on 16 vCPUs (AMD EPYC, Intel Xeon)."]}